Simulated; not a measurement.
{"formula": "Sc3HfPt2", "space_group": "Pmc2_1", "property": "optical response and colour of a metal", "method": {"name": "r²SCAN", "program": "dft", "known_error": "In our tests on 21 metals, its reflectance near 633 nm missed the measured one by 4 percentage points in the median, but by 19 to 28 in copper, TiN and AuAl₂, and in an earlier test by 38 in VN."}, "notes": ["The spectrum is that of independent particles, without local fields or spin–orbit coupling. The free electrons' damping isn't calculated, but taken as 0.1 eV. The transitions between bands are smeared by 0.1 eV, and their lifetimes, which would smooth peaks and dips, are left out.", "A reflectance is a flat surface's at normal incidence, and the colour is that of its mirror reflection in daylight. They and ε are means over polarisations. The film is free-standing and has that mean ε, and the sunlight is AM1.5G. The sphere is far smaller than the wavelength, and a value for a range is a mean over photon energy.", "The lowest plasmon is taken as the first energy at which ε₁ rises through zero with an ε₂ under 2, or under 5 if that zero is sharp. The strongest peak of energy loss can lie far higher. Over 8 eV ε₁ often grazes zero, so the plasmon can be many eV wide, and another zero could have counted. Its energy hasn't been tested against measurement."], "structure": {"cell": {"a": 4.516, "b": 8.236, "c": 6.51}, "sites": [["Sc", "2a", 0, 0.077, 0], ["Sc", "2a", 0, 0.3266, 0.3646], ["Sc", "2b", 0.5, 0.1693, 0.6604], ["Hf", "2b", 0.5, 0.4247, 0.0212], ["Pt", "2a", 0, 0.3504, 0.7783], ["Pt", "2b", 0.5, 0.1576, 0.2503]], "relaxed_in": "r²SCAN", "starting_structure": "a calculated one from the Alexandria database"}, "values": {"unscreened_plasma_energy_of_free_electrons_eV": 2.33, "least_unscreened_plasma_energy_over_polarisations_eV": 2.01, "polarisation_of_plasmon_and_onset": "along a", "lowest_plasmon_eV": 13.51, "interband_onset_eV": null, "reflectance_percent": {"450 nm": 41, "550 nm": 49, "633 nm": 50, "650 nm": 50}, "permittivity_at_633_nm": {"ε1": 3.5, "ε2": 19}, "interband_ε2": {"0.5 eV": 50, "0.75 eV": 34, "1 eV": 22, "1.25 eV": 19, "1.5 eV": 20, "2 eV": 19, "3 eV": 9.9, "5 eV": 11}, "colour_CIELAB": {"L*": 75, "a*": -1, "b*": 8, "C*": 8}, "sunlight_absorbed_by_an_opaque_piece_percent": 50, "daylight_through_a_10_nm_film_percent": 28, "width_of_hyperbolic_range_eV": 0.0, "absorption_of_a_small_sphere_in_water_um2_per_um3": {"400 to 700 nm": 17, "700 to 1350 nm": 6.1}, "mean_interband_ε2_from_800_to_2500_nm": 27}, "ground_state": {"method": "r²SCAN", "program": "dft", "energy_above_hull_meV_per_atom": 36, "magnetic_order": "none"}, "notes_on_the_results": {"notes": ["The free electrons' plasma energy is 2.33 eV (2.7 along a, 2.3 along b and 2.0 along c). The plasmon is given for light polarised along a, where the crystal conducts best. That polarisation's ε₁ first rises through zero at 1.13 eV, but with an ε₂ of 15 that is too damped to count as a plasmon. The lowest zero that is sharp, or has little loss, is the plasmon at 13.51 eV.", "Up to 8 eV, the mean ε₂ of the transitions between bands has a local peak of 11 at 3.8 eV. For light polarised along a, the ε₂ of the transitions between bands is already over 1 at 0.3 eV, the lowest energy that is looked at, so no onset is given. A clear window, in which it stays under 1 just above the plasmon, is looked for only where the plasmon lies under 5 eV.", "At 633 nm, depending on the polarisation, it reflects 48% along a, 50% along b and 51% along c, a contrast of 4 points by the unrounded values.", "The absorption of a small sphere of it in water has no strong, clear peak between 0.5 and 5 eV, but rises to 44 μm² per μm³ by 5 eV. The sphere's plasmon needs ε₁ near −3.5 and a small ε₂.", "From 2.23 eV to 3.05 eV, ε₁ is negative for one polarisation and positive for another, and that is the widest of several such stretches. But to count as hyperbolic it has to be larger in size than ε₂ in both, and no such range is 0.05 eV wide. Within that stretch it comes nearest at 2.96 eV, where ε is 3.0 + 9.6i along a, 3.2 + 10i along b and −0.70 + 11i along c."]}, "run_times": {"this_property": ["r²SCAN single point with independent-particle optics (12 atoms, 240 k-points, 120-point k-mesh for the optics, 226 bands, k·p interpolation between the k-points): 3.4 min on 4 vCPUs (AMD EPYC)."]}}